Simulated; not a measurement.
{"formula": "Y2MnPd9", "space_group": "P4/mmm", "property": "altermagnetism and spin splitting", "method": {"name": "r²SCAN", "program": "dft", "known_error": "Its classing of a given order agreed with a second analysis for all 137 antiferromagnets in our tests, so it is as sure as the calculated order and structure."}, "notes": ["These values belong to the calculated collinear order, which may well not be the real one, and another order would have others.", "The remaining notes are on the crystal's structure and ground state.", "r²SCAN can give a metal moments that are too large, or that the real one lacks, and can choose the wrong order."], "caution": "The crystal's structure or ground state is in some doubt; see the notes after the results.", "structure": {"cell": {"a": 4.052, "c": 12.009}, "sites": [["Y", "2g", 0, 0, 0.3267], ["Mn", "1a", 0, 0, 0], ["Pd", "1c", 0.5, 0.5, 0], ["Pd", "2e", 0, 0.5, 0.5], ["Pd", "2h", 0.5, 0.5, 0.3287], ["Pd", "4i", 0, 0.5, 0.1548]], "relaxed_in": "r²SCAN", "starting_structure": "a calculated one from the Alexandria database"}, "values": {"is_altermagnet": false, "largest_spin_moment_within_a_sphere_μB": 4.22}, "ground_state": {"method": "r²SCAN", "program": "dft", "energy_above_hull_meV_per_atom": 20, "magnetic_order": "antiferromagnetic", "kind_of_order_is_decided_in_this_method": false}, "notes_on_the_results": {"notes": ["In the calculated order, spins are parallel out to 11.46 Å, and opposed in all of the Mn–Mn pairs at 12.01 Å and in none at 12.16 Å. The real crystal's pattern can be another.", "It isn't an altermagnet, since a translation takes one spin's atoms to the other's, which makes the two spins' bands the same at every k-point. None of the orders that were searched is one.", "The remaining notes are on the crystal's structure and ground state.", "The magnetic order is undecided, since the lowest states are too close to rank with confidence."]}}